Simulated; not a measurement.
{"formula": "VRu2Ir", "space_group": "P1", "property": "Bader charges", "method": {"name": "r²SCAN, with Bader's analysis of the density", "program": "our DFT code", "known_error": "In our tests on over 100 crystals, our DFT code's and VASP's mean charges of an element differed by 0.01 e in the median, and by about 0.3 e at most, in perchlorates, where our DFT code's match a calculation with all the electrons."}, "notes": ["Sites are numbered by element in the order of the structure's list, and are given only where an element's atoms differ by 0.05 e or more.", "A Bader charge is not an oxidation state: in a salt it's usually smaller, and in an alloy it also counts how the atoms share the space.", "Our own script averages the atoms' charges, and gives any maximum of the density on a bond between two like atoms of a non-metal or metalloid to those atoms.", "Electrons between the atoms, as in an electride, count as an atom's unless the density has a maximum there.", "The values leave out spin–orbit coupling."], "values": {"mean_charges_e": {"V": 1.2, "Ru": -0.26, "Ir": -0.69}, "charges_of_unlike_sites_e": {"Ru1": -0.15, "Ru2": -0.26, "Ru3": -0.31, "Ru4": -0.31, "Ir1": -0.6, "Ir2": -0.78}, "mean_basin_volumes_Å3": {"V": 9.0, "Ru": 14.5, "Ir": 16.3}}, "structure": {"cell": {"a": 4.647, "b": 5.075, "c": 5.089, "alpha": 64.71, "beta": 89.89, "gamma": 89.85}, "sites": [["V", "1a", 0, 0, 0], ["V", "1a", 0.3463, 0.2647, 0.2656], ["Ru", "1a", 0.0117, 0.5094, 0.5032], ["Ru", "1a", 0.4985, 0.7584, 0.2608], ["Ru", "1a", 0.8539, 0.0089, 0.5052], ["Ru", "1a", 0.8545, 0.5055, 0.008], ["Ir", "1a", 0.3413, 0.7587, 0.7602], ["Ir", "1a", 0.4987, 0.2569, 0.7635]], "relaxed_in": "r²SCAN", "starting_structure": "a calculated one from the Alexandria database"}, "ground_state": {"method": "r²SCAN", "program": "our DFT code", "energy_above_hull_meV_per_atom": 31, "magnetic_order": "none"}, "notes_on_the_results": {"notes": ["The remaining notes are on the crystal's structure and ground state.", "Another structure of this formula, one from OQMD in space group P1 too but with its atoms arranged differently, lies 25 meV per atom below the crystal."]}, "run_times": {"this_property": ["Our DFT code, r²SCAN single point with Bader charges (8 atoms, 810 k-points): 63 s on 16 vCPUs (Intel Xeon)."]}}